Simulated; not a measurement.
{"formula": "TlGeIO6", "space_group": "P312", "property": "band gap", "method": {"name": "HSE06, without phonons or spin–orbit coupling, but for the values that name the coupling", "program": "dft", "known_error": "In our tests on 31 oxides and halides of Zn, Cd, Ga, In, Ge, Sn or Sb, HSE06's gap was nearly always narrower than the measured one, by 0.55 eV on average."}, "notes": ["HSE06's band edges were sought on its k-mesh, at points where the ground state's bands lie at or near their edges, and where its own levels pointed to a narrower gap. So a place that symmetry doesn't fix is usually taken from those bands, and is only rough.", "The change that spin–orbit coupling makes to the gap is from HSE06 made self-consistent with it.", "In our tests on five halides of Tl or Pb, HSE06's gap with the coupling was 0.4 to 1.0 eV narrower than the measured one.", "Coordinates of k are in the reciprocal axes of the conventional cell."], "values": {"band_gap_eV": 3.0, "gap_type": "indirect", "valence_top_at": "near k = (0.67, −0.33, 0.21)", "conduction_bottom_at": "A", "least_direct_gap_eV": 3.23, "least_direct_gap_at": "A", "band_gap_with_spin_orbit_eV": 2.98, "least_direct_gap_with_spin_orbit_eV": 3.22}, "structure": {"cell": {"a": 5.038, "c": 6.366}, "sites": [["Tl", "1a", 0, 0, 0], ["Ge", "1d", "1/3", "2/3", 0.5], ["I", "1f", "2/3", "1/3", 0.5], ["O", "6l", 0.3827, 0.0018, 0.6678]], "relaxed_in": "r²SCAN", "starting_structure": "a calculated one, made by putting other elements into a structure from the Materials Project or the Crystallography Open Database and relaxing it with the learned potential PET-OMat"}, "ground_state": {"method": "r²SCAN", "program": "dft", "energy_above_hull_meV_per_atom": 55, "band_gap_eV": 2.26, "band_gap_with_spin_orbit_eV": 2.24, "magnetic_order": "none"}, "run_times": {"this_property": ["HSE06 single point with band energies, 2 runs (9 atoms): 16 s (24 k-points, bands at 1 k-point) and 33 s (81 k-points, bands at 5 k-points) on 16 vCPUs (Intel Xeon).", "HSE06+SOC single point with band energies (9 atoms, 24 k-points, bands at 1 k-point): 94 s on 16 vCPUs (Intel Xeon).", "Together these used 38 vCPU-minutes."]}}